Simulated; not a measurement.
{"formula": "TlYBi2O6", "space_group": "R3", "property": "electric field gradients and quadrupole couplings", "method": {"name": "r²SCAN", "program": "dft", "known_error": "In our tests on 74 crystals, 83 quadrupole couplings of various elements lay typically 10% from the measured ones, and within 25% four times in five, though small ones can be far off."}, "notes": ["The gradients are for atoms at rest. Vzz is the tensor's principal value of largest size. A coupling is the size of eQVzz/h, for the isotope's tabulated quadrupole moment Q (Stone, IAEA, INDC(NDS)-0833, 2021, and for Bi arXiv:2503.19488). A site's number counts its element's sites in the structure's order. The gradients are calculated with harder PAW data than usual, which can change the gradients at elements other than Bi by about a tenth.", "Spin–orbit coupling is left out, which can move the gradients at and beside Tl and Bi. In our tests it moved some heavy elements' by next to nothing, and Bi's in Bi₂Se₃ by over half.", "The remaining notes are on the crystal's structure and ground state.", "The gap in r²SCAN is typically 20 to 30% too narrow, by our tests."], "caution": "Some of these results are doubtful; see the notes after them.", "values": {"sites": {"Tl": {"Vzz_1e21_V_per_m2": 20.1, "asymmetry": 0.0}, "Y": {"Vzz_1e21_V_per_m2": 7.53, "asymmetry": 0.0}, "Bi1": {"Vzz_1e21_V_per_m2": -37.0, "asymmetry": 0.0, "Vzz_axis": "along c", "isotope": "209Bi", "quadrupole_coupling_size_MHz": 377, "highest_NQR_line_MHz": 62.9}, "Bi2": {"Vzz_1e21_V_per_m2": -40.5, "asymmetry": 0.0, "Vzz_axis": "along c", "isotope": "209Bi", "quadrupole_coupling_size_MHz": 414, "highest_NQR_line_MHz": 68.9}, "O1": {"Vzz_1e21_V_per_m2": 4.73, "asymmetry": 0.79, "isotope": "17O", "quadrupole_coupling_size_MHz": 2.93, "highest_NQR_line_MHz": 0.802}, "O2": {"Vzz_1e21_V_per_m2": -6.56, "asymmetry": 0.86, "isotope": "17O", "quadrupole_coupling_size_MHz": 4.06, "highest_NQR_line_MHz": 1.1}}}, "structure": {"cell": {"a": 6.032, "c": 14.956}, "sites": [["Tl", "3a", 0, 0, 0], ["Y", "3a", 0, 0, 0.4964], ["Bi", "3a", 0, 0, 0.2796], ["Bi", "3a", 0, 0, 0.7843], ["O", "9b", 0.0817, 0.7067, 0.5502], ["O", "9b", 0.0872, 0.3786, 0.0504]], "relaxed_in": "r²SCAN", "starting_structure": "a calculated one from the Alexandria database"}, "ground_state": {"method": "r²SCAN", "program": "dft", "energy_above_hull_meV_per_atom": 62, "magnetic_order": "none"}, "notes_on_the_results": {"notes": ["By Löwdin's projections, Bi1's p orbital along the axis of Vzz holds 0.61 electrons, and the two across it 0.52 each on average; Bi2's p orbital along the axis of Vzz holds 0.63 electrons, and the two across it 0.52 each on average. These counts move charge from anions to cations, so they compare only between sites with like neighbours, and to about 0.03 electron. In our tests an imbalance of under 0.2 electron followed the gradient poorly.", "Where the asymmetry is near 1, Vzz's sign and axis say little."]}, "run_times": {"this_property": ["r²SCAN single point with electric field gradients (10 atoms, 6×6×6 k-mesh, 800 eV cutoff): 16 s on 4 vCPUs (AMD EPYC).", "r²SCAN single point (10 atoms, 6×6×6 k-mesh): 9 s on 4 vCPUs (AMD EPYC).", "Together these used 1.7 vCPU-minutes."]}}